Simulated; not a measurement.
{"material": "amorphous Lu₀.₇Hf₀.₃O₁.₂N₀.₃ on GaN", "family": "amorphous insulators on GaN and silicon carbide", "design": {"channel": "GaN", "host": "Lu", "guest": "Hf", "share": 0.3, "nitrogen": 0.2}, "what": "one cell of amorphous Lu₀.₇Hf₀.₃O₁.₂N₀.₃", "formula": "Hf12Lu28N12O48", "method": "Quenched from the melt with the learned potential PET-MAD, which also gave the vibrations, and relaxed with its cell in r²SCAN (our DFT code). The gap with vibrations is from one snapshot, so its difference from the gap at rest is noisy. A gap is at Γ. It passes over one filled level for every 20 anions, and up to as many empty ones that are spread over fewer than ten atoms. The optical permittivity is from r²SCAN in VASP.", "check_against_measurements": {"summary": "Barriers for holes were compared with 18 photoemission values from three groups, mostly of simple oxides on GaN. A change of insulator within one group's values was 0.63 eV off, against 1.03 eV for predicting no change, but among the metal oxides alone it was hardly better than predicting no change. Barriers for electrons failed the same check (1.6 eV off, no better than no change), and oxynitrides, the interface's own dipole and the other properties are unchecked.", "properties": {"barrier for holes": {"bar": "missed, with an error in a change of 0.63 eV, where 0.5 was allowed and predicting no change gives 1.03", "least_change_taken_as_resolved": "0.65 eV"}}, "failed": {"barrier for electrons": "an error in a change of 1.63 eV, against a bar of 0.50 and 1.60 for predicting no change"}}, "known_limit": "Against 12 measured cases on GaN and SiC, ten of this method's conduction edges were within about 0.8 eV, as often high as low. MgO's was about 3 eV too low, and that of an oxide of Al and Ti 1.5 eV too high. So a change in the barrier for electrons between insulators was no better than predicting none.", "caveats": ["By our own rule, a cell is partly crystallised if its cations' strongest Bragg peak is over half a perfect crystal's. Glassy ones have 0.15 to 0.4 of it, and some lie between.", "The hybrid's gaps of these glasses can miss those of real films by about 2 eV either way. Silica's is 9.9 eV against a measured 8.9 (Afanas'ev and Stesmans, 2000), and MgO's barriers on GaN are 2.3 eV for holes and 0.1 for electrons, against a measured 1.2 and 2.8 (Supardan and colleagues, 2019)."], "quench_ps": 14.1, "partly_crystallised": false, "density_g_cm3": 9.317, "optical_permittivity_zz": 4.25, "gap_ev": {"r2scan": 3.028, "hse06": 3.865, "dielectric_dependent_pbe0": 4.473, "dielectric_dependent_pbe0_with_vibrations": 4.358}, "cations": {"Hf": {"anions_around": 5.5, "median_bond_angstrom": 2.106}, "Lu": {"anions_around": 5.929, "median_bond_angstrom": 2.24}}, "largest_force_left_ev_angstrom": 0.026, "structure_from_learned_potential": {"lattice_angstrom": [[11.217, 0.0, 0.0], [0.0, 11.217, 0.0], [0.0, 0.0, 11.217]], "sites_fractional": [["Hf", 0.876, 0.0553, 0.1763], ["O", 0.2133, 0.9768, 0.127], ["N", 0.2906, 0.2207, 0.1213], ["Lu", 0.266, 0.6186, 0.1669], ["Hf", 0.0186, 0.1433, 0.7039], ["Lu", 0.561, 0.4427, 0.7857], ["Lu", 0.5229, 0.5112, 0.3228], ["Lu", 0.4364, 0.7902, 0.3565], ["O", 0.1451, 0.6327, 0.5523], ["N", 0.1218, 0.4704, 0.1057], ["O", 0.3011, 0.0338, 0.9038], ["Lu", 0.7587, 0.7264, 0.2085], ["O", 0.0217, 0.3298, 0.7193], ["Lu", 0.3754, 0.2603, 0.4984], ["N", 0.7988, 0.0757, 0.0163], ["Lu", 0.7117, 0.4449, 0.0602], ["Lu", 0.3354, 0.5625, 0.5428], ["N", 0.6918, 0.0869, 0.2259], ["Hf", 0.2991, 0.6302, 0.8736], ["Lu", 0.0106, 0.7341, 0.9928], ["O", 0.225, 0.9366, 0.3647], ["O", 0.2474, 0.3957, 0.5812], ["Lu", 0.9143, 0.9753, 0.9062], ["O", 0.5044, 0.1787, 0.6178], ["Lu", 0.2306, 0.3383, 0.7601], ["Hf", 0.1075, 0.886, 0.2357], ["O", 0.985, 0.1914, 0.521], ["O", 0.4656, 0.0114, 0.1079], ["Lu", 0.9942, 0.6567, 0.4465], ["Hf", 0.6319, 0.2457, 0.2793], ["Hf", 0.1069, 0.0646, 0.4532], ["O", 0.6287, 0.5902, 0.167], ["Lu", 0.4368, 0.1147, 0.7834], ["O", 0.0214, 0.4201, 0.3347], ["Hf", 0.1726, 0.1261, 0.0047], ["Hf", 0.6753, 0.6817, 0.5294], ["O", 0.713, 0.2696, 0.4375], ["Lu", 0.6865, 0.1699, 0.5915], ["O", 0.5901, 0.0688, 0.8845], ["N", 0.6368, 0.7687, 0.3674], ["Lu", 0.7571, 0.6896, 0.8317], ["N", 0.2043, 0.2099, 0.3917], ["O", 0.0295, 0.1639, 0.1302], ["O", 0.8133, 0.899, 0.2534], ["O", 0.9272, 0.5666, 0.8253], ["Lu", 0.8611, 0.9059, 0.6366], ["Lu", 0.8195, 0.4247, 0.3948], ["O", 0.8596, 0.6023, 0.321], ["O", 0.9317, 0.488, 0.5451], ["N", 0.9303, 0.8033, 0.8206], ["O", 0.2142, 0.1606, 0.6758], ["O", 0.2022, 0.7273, 0.0097], ["Lu", 0.3461, 0.8865, 0.0271], ["O", 0.4896, 0.9673, 0.3611], ["O", 0.8471, 0.3609, 0.9347], ["Lu", 0.204, 0.9556, 0.7434], ["Hf", 0.5359, 0.6857, 0.0431], ["O", 0.3902, 0.9508, 0.6914], ["O", 0.7357, 0.9982, 0.5177], ["O", 0.2172, 0.762, 0.7709], ["O", 0.8597, 0.7381, 0.5467], ["N", 0.0692, 0.0609, 0.859], ["O", 0.0038, 0.0055, 0.3197], ["O", 0.3797, 0.5377, 0.0157], ["O", 0.776, 0.3594, 0.22], ["O", 0.1556, 0.2856, 0.9241], ["Lu", 0.0286, 0.4217, 0.9353], ["O", 0.5359, 0.3742, 0.1841], ["Hf", 0.6676, 0.9517, 0.3611], ["Hf", 0.6319, 0.9939, 0.0459], ["O", 0.4084, 0.5727, 0.7385], ["Lu", 0.4791, 0.7932, 0.7118], ["N", 0.6665, 0.8134, 0.0276], ["Lu", 0.7357, 0.2101, 0.8866], ["O", 0.6004, 0.3292, 0.955], ["O", 0.9826, 0.901, 0.0825], ["O", 0.7019, 0.5616, 0.691], ["Lu", 0.1396, 0.294, 0.2195], ["O", 0.8807, 0.6136, 0.0745], ["O", 0.1626, 0.5249, 0.8203], ["Lu", 0.0794, 0.3542, 0.5091], ["O", 0.8406, 0.0861, 0.743], ["O", 0.3516, 0.6017, 0.3447], ["O", 0.6696, 0.7987, 0.6936], ["N", 0.0858, 0.7, 0.252], ["Lu", 0.4142, 0.3406, 0.0332], ["O", 0.6699, 0.527, 0.4442], ["N", 0.4116, 0.7551, 0.1615], ["Hf", 0.9941, 0.5474, 0.2024], ["O", 0.6289, 0.5692, 0.9209], ["O", 0.4341, 0.761, 0.8994], ["Lu", 0.8512, 0.4362, 0.7115], ["O", 0.4727, 0.2044, 0.3454], ["O", 0.4049, 0.3128, 0.8307], ["N", 0.0505, 0.9737, 0.6089], ["Lu", 0.3556, 0.0825, 0.256], ["O", 0.7043, 0.3118, 0.7212], ["O", 0.481, 0.7064, 0.5418], ["Lu", 0.0603, 0.6664, 0.7199], ["O", 0.4535, 0.4277, 0.4777]]}, "structure_after_r2scan": {"lattice_angstrom": [[11.004, 0.081, -0.033], [0.081, 11.365, 0.099], [-0.033, 0.099, 11.369]], "sites_fractional": [["Hf", 0.8768, 0.0566, 0.1754], ["O", 0.2096, 0.9753, 0.127], ["N", 0.2904, 0.2172, 0.1203], ["Lu", 0.2682, 0.6198, 0.165], ["Hf", 0.0207, 0.141, 0.7034], ["Lu", 0.5617, 0.4461, 0.791], ["Lu", 0.522, 0.5134, 0.3186], ["Lu", 0.4325, 0.7918, 0.3542], ["O", 0.1469, 0.6328, 0.5547], ["N", 0.1304, 0.4684, 0.1117], ["O", 0.3004, 0.0346, 0.9072], ["Lu", 0.7579, 0.731, 0.2154], ["O", 0.021, 0.324, 0.7081], ["Lu", 0.379, 0.259, 0.4969], ["N", 0.7984, 0.08, 0.0168], ["Lu", 0.718, 0.449, 0.0593], ["Lu", 0.3358, 0.5603, 0.5402], ["N", 0.6905, 0.0889, 0.2261], ["Hf", 0.3031, 0.6304, 0.8739], ["Lu", 0.0087, 0.741, 0.9982], ["O", 0.2277, 0.9301, 0.3635], ["O", 0.2474, 0.394, 0.5798], ["Lu", 0.9059, 0.9759, 0.903], ["O", 0.507, 0.1767, 0.6184], ["Lu", 0.2263, 0.3417, 0.7598], ["Hf", 0.1065, 0.8843, 0.2367], ["O", 0.9827, 0.1842, 0.5192], ["O", 0.4634, 0.0076, 0.1127], ["Lu", 0.9943, 0.6485, 0.4473], ["Hf", 0.6304, 0.247, 0.2789], ["Hf", 0.1067, 0.0588, 0.4525], ["O", 0.6332, 0.5917, 0.1665], ["Lu", 0.4296, 0.1181, 0.7813], ["O", 0.0224, 0.4168, 0.3345], ["Hf", 0.1692, 0.129, 0.0043], ["Hf", 0.6719, 0.6812, 0.5301], ["O", 0.7111, 0.2697, 0.4363], ["Lu", 0.6926, 0.1706, 0.5931], ["O", 0.584, 0.0794, 0.8918], ["N", 0.639, 0.771, 0.3694], ["Lu", 0.7614, 0.6849, 0.8239], ["N", 0.2044, 0.2035, 0.3941], ["O", 0.0284, 0.1656, 0.1332], ["O", 0.8143, 0.9007, 0.2573], ["O", 0.9253, 0.5641, 0.8131], ["Lu", 0.8629, 0.9043, 0.6347], ["Lu", 0.8168, 0.4242, 0.3923], ["O", 0.8605, 0.6004, 0.3174], ["O", 0.9305, 0.4819, 0.5387], ["N", 0.9321, 0.8028, 0.8219], ["O", 0.2195, 0.1621, 0.6884], ["O", 0.2016, 0.7273, 0.0039], ["Lu", 0.3454, 0.8875, 0.0283], ["O", 0.4881, 0.9659, 0.3607], ["O", 0.8487, 0.3639, 0.9341], ["Lu", 0.2028, 0.9508, 0.7514], ["Hf", 0.5414, 0.6897, 0.0426], ["O", 0.3899, 0.9521, 0.697], ["O", 0.7366, 0.9989, 0.5169], ["O", 0.2252, 0.7599, 0.7647], ["O", 0.866, 0.735, 0.5515], ["N", 0.0642, 0.0603, 0.8614], ["O", 0.0043, 0.0052, 0.3193], ["O", 0.3825, 0.5396, 0.0151], ["O", 0.7737, 0.3602, 0.2201], ["O", 0.1479, 0.2888, 0.9234], ["Lu", 0.0289, 0.4329, 0.943], ["O", 0.5277, 0.3759, 0.1868], ["Hf", 0.6684, 0.9538, 0.3624], ["Hf", 0.6303, 0.9982, 0.0483], ["O", 0.4099, 0.572, 0.7379], ["Lu", 0.473, 0.7913, 0.7106], ["N", 0.668, 0.8195, 0.0356], ["Lu", 0.7343, 0.2151, 0.8895], ["O", 0.6015, 0.3365, 0.9597], ["O", 0.9793, 0.9026, 0.0848], ["O", 0.6982, 0.5604, 0.6881], ["Lu", 0.1407, 0.2914, 0.2198], ["O", 0.8894, 0.6013, 0.066], ["O", 0.1629, 0.5271, 0.8246], ["Lu", 0.0798, 0.3436, 0.5055], ["O", 0.8372, 0.0848, 0.7385], ["O", 0.3499, 0.6056, 0.3451], ["O", 0.6684, 0.7964, 0.6902], ["N", 0.0863, 0.6993, 0.2465], ["Lu", 0.4102, 0.3431, 0.0334], ["O", 0.6684, 0.5316, 0.4427], ["N", 0.4133, 0.7537, 0.1603], ["Hf", 0.998, 0.5461, 0.2033], ["O", 0.6328, 0.5747, 0.9206], ["O", 0.4364, 0.7616, 0.8991], ["Lu", 0.853, 0.4336, 0.706], ["O", 0.4722, 0.2001, 0.3452], ["O", 0.4039, 0.3152, 0.8319], ["N", 0.0553, 0.9743, 0.6123], ["Lu", 0.3542, 0.0793, 0.2579], ["O", 0.7032, 0.3123, 0.7219], ["O", 0.4785, 0.7059, 0.5409], ["Lu", 0.0617, 0.6694, 0.7199], ["O", 0.452, 0.4253, 0.4687]]}, "run_times": ["r²SCAN and HSE06 on the channel's crystal in our DFT code (4 atoms): 11 s on 16 vCPUs (Intel Xeon).", "melt, quench and vibrations of the glass with PET-MAD, 6 runs (100 atoms): 1,238 to 2,257 s each on 4 vCPUs (AMD EPYC, Intel Xeon).", "r²SCAN relaxation of the glass in our DFT code, 6 runs (100 atoms): 292 to 908 s each on 16 vCPUs (Intel Xeon).", "levels of the glass in our DFT code, once with HSE06 and twice with dielectric-dependent PBE0, 6 runs (100 atoms): 770 to 1,617 s each on 16 vCPUs (Intel Xeon).", "melt and quench of the insulator on the channel with PET-MAD, 10 runs (284 atoms): 658 to 1,977 s each on 16 vCPUs (AMD EPYC, Intel Xeon).", "r²SCAN relaxation of the stack in our DFT code, 10 runs (374 atoms): 599 to 1,873 s each on 16 vCPUs (Intel Xeon)."]}